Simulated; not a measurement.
{"property": "formation energy and charge levels of a defect in a 2D semiconductor or insulator", "host": "monolayer SnS (puckered)", "formula": "SnS", "defect": "Se on a site of S", "symbol": "Se_S", "series": ["Atoms on a site of S, in monolayer SnS, with what is put in changing", "Monolayers with Se on the site of an anion, with the host changing"], "method": "Plane-wave PAW DFT in our DFT code, on a free-standing monolayer that repeats only in its plane, with no symmetry and no vibrations. r²SCAN+rVV10 made 71 rough relaxations in a cell of 48 sites at one k-point, from different sites, remade bonds, random moves and net spins, and from the lowest neutral shapes among 120 relaxations in the learned potential PET-MAD and in another. r²SCAN+rVV10 relaxed the lowest few at each charge in the main cell of 100 sites at Γ, and HSE06, which has no dispersion here, relaxed the lowest few of those, and each charge's shape at the next. r²SCAN+rVV10 also tried HSE06's lowest. rev-vdW-DF2 relaxed only r²SCAN+rVV10's lowest, or failing that HSE06's. Each of these three functionals has its own lattice, which is held. Forces were brought under 0.025 eV/Å. The charges from −2 to +2 were tried. The screened hybrid is a single point on HSE06's structure. It is r²SCAN with a share of exact exchange that follows the sheet's calculated screening, from 10% at short range to 100% at long range. Spin–orbit coupling is only in the values that name it, which are single points with any moment along the normal. Each listed charge's lowest state in the main cell was tested by our DFT code's search for lower electronic states. A charged cell is corrected to a lone defect by our own form of the dielectric-slab correction (after Komsa and others, Phys. Rev. X 4, 031044), with r²SCAN+rVV10's static polarisabilities and the far atoms' potentials.", "lab_check_and_known_error": "This kind missed its lab check for levels, sites and ionisation energies, and passed it for the type of doping. The levels were measured by tunnelling in Mo and W dichalcogenides on substrates, while these sheets are free, and are themselves uncertain by 0.1 to 0.35 eV. With spin–orbit shifts added, HSE06's one-electron levels missed 21 measured depths by 0.30 eV on average (14% of the gap, against a mark of 10%), mostly by being shallower, and ordered 87% of clearly different pairs rightly. Its charge transition levels missed 12 by 0.29 eV (15%), the screened hybrid's by 0.27 (14%), and both ordered only 55% rightly. HSE06 had the measured type of doping in 24 of 26 cases, and the site, shape or spin in 10 of 14, some of them measured on thicker crystals, and two hosts' ionisation energies missed by 3% on average. Before doubtful measurements were set aside those were 25 of 29, 10 of 15 and, for three hosts, 6%. No formation energy was checked against a measurement. In r²SCAN+rVV10, and mostly in Mo and W dichalcogenides, a cell about twice as large moved formation energies and levels by 0.02 eV on average (under 1% of the mean energy or gap), though a shallow carrier's can move by 0.2. In that functional VASP repeated 49 formation energies to 0.02 eV on average (0.7% of their mean size), and 99 levels to under 0.01 eV (0.3% of the gap). In 59 cases from across this kind, a search with three times the starts found an HSE06 state that was over 0.1 eV lower (4% of a typical gap) at 10 of 195 charges, by up to 0.85 eV, though at none in a Mo or W dichalcogenide.", "definitions": "A defect counts as named while its guests stay near their sites and no other atom leaves its own by most of a bond. Other defects of the same atoms, such as swaps, weren't searched in full. Charge transition levels are thermodynamic, between the lowest shapes and spins found at each charge, and include the weakly screened energy of charging a sheet in vacuum. Of the band gaps, only the screened hybrid's and G₀W₀'s have that energy too, so a level just beyond another method's edge (a negative depth) can be inside a free sheet's gap. The screened hybrid's depths can be a few tenths of an eV too large, as its gap is mostly wider than G₀W₀'s and lacks spin–orbit coupling. A substrate or a dielectric would narrow the gap, and make donors and acceptors shallower. A carrier spreads over the cell if its mean weight on the outer half of the atoms is over 60% of that on all. A charge that is only such a carrier isn't counted, and a method that doesn't hold a charge has no value for its levels. A defect that is positive at mid-gap acts as a donor, and one that is negative as an acceptor, while a neutral one may still be a deep trap. There two charges are given where a level lies within 0.1 eV, and a neutral defect's spread carrier counts as given up. The screening length is 2π times the in-plane polarisability. One-electron levels are Kohn–Sham eigenvalues above that method's valence band, aligned by the far atoms with no charge correction. They're among the ten bands on either side of the last filled one, less those that spread over the cell. Without spin or spin–orbit coupling each holds two electrons. HSE06's solid reservoirs have r²SCAN+rVV10's cells, which are scaled to its own minimum unless they hold layers, chains or molecules. In a limit that is rich in one of the host's elements, the monolayer sets the other's, and no further compound is considered. A method in which the monolayer is unstable against its elements has no such limits. Heights count from the bent sheet, and nearest atoms are in Å from the defect's middle, with z along the normal. Moments are Hirshfeld's. A small v is a vacancy.", "notes": ["Se_S(+2) fits the model of its charge poorly, so its correction is less sure.", "Se_S(-2) bends or strains the whole cell, so its energy depends on the cell's size.", "Se_S(-2) fits the model of its charge poorly, so its correction is less sure.", "Se_S(-2) ended with another shape in rev-vdW-DF2 than it started with.", "At the charge -1, HSE06 didn't hold a further electron at the defect.", "In the screened hybrid the charge +2 isn't listed as stable, since it's the lowest only at Fermi levels where the perfect sheet itself traps carriers, or within 0.05 eV of those.", "In the screened hybrid the charge -2 isn't listed as stable, since it's the lowest only at Fermi levels where the perfect sheet itself traps carriers, or within 0.05 eV of those."], "host_values": {"lattice_constants_Å": {"HSE06": [3.965, 4.439], "r²SCAN+rVV10": [3.959, 4.353], "rev-vdW-DF2": [4.053, 4.243]}, "bonds_in_HSE06_Å": {"Sn–S": [2.57, 2.66]}, "band_gap_eV": {"HSE06": 2.23, "screened hybrid": 3.08, "r²SCAN+rVV10": 1.87, "rev-vdW-DF2": 1.51, "r²SCAN+rVV10 with spin–orbit coupling": 1.79, "G₀W₀ from r²SCAN, on HSE06's structure": 3.07}, "valence_band_from_the_vacuum_eV": {"HSE06": -5.21, "screened hybrid": -5.67, "r²SCAN+rVV10": -4.95, "rev-vdW-DF2": -4.79, "r²SCAN+rVV10 with spin–orbit coupling": -4.96}, "static_screening_length_in_r²SCAN+rVV10_Å": 79.6, "carriers_trapped_by_the_perfect_sheet": {"about": "In the same cells and methods, the sheet with no defect was searched for a pair of holes or of electrons that traps itself, from joined atoms and broken bonds, and in HSE06 for a single carrier, from a few distortions. A positive depth means that they are lower trapped than in the band, and a negative one that the state is metastable. No barrier to trapping was calculated, and none of this was checked against a measurement.", "states": [{"carriers": "an electron", "structure_in_HSE06": "Of the host's atoms, these have drawn together: S–Sn from 3.37 to 2.67 Å. Of the host's atoms, these have drawn apart: S–Sn from 2.66 to 3.12 Å, S–Sn from 2.66 to 3.15 Å and S–Sn from 2.66 to 3.26 Å. The sheet bends by 0.3 Å across the cell. The largest moment is 0.31 μB, on Sn.", "transition": "(0/-1)", "below_the_conduction_band_eV": {"HSE06": -0.44, "screened hybrid": -0.01}}, {"carriers": "two electrons", "structure_in_HSE06": "Of the host's atoms, these have drawn together: S–Sn from 3.37 to 2.61 Å, S–Sn from 3.37 to 2.69 Å, S–Sn from 3.37 to 2.75 Å and Sn–Sn from 4.16 to 3.01 Å. Of the host's atoms, these have drawn apart: S–Sn from 2.66 to 3.18 Å, S–Sn from 2.66 to 3.24 Å and S–Sn from 2.66 to 3.52 Å. The sheet bends by 0.4 Å across the cell.", "transition": "(0/-2)", "below_the_conduction_band_eV": {"HSE06": -0.16, "screened hybrid": 0.28, "r²SCAN+rVV10": -0.3}}, {"carriers": "a hole", "structure_in_HSE06": "No bond is made or broken. The sheet bends by 0.2 Å across the cell. The largest moment is 0.32 μB, on Sn.", "transition": "(+1/0)", "above_the_valence_band_eV": {"HSE06": -0.15, "screened hybrid": 0.23}}, {"carriers": "two holes", "structure_in_HSE06": "Of the host's atoms, these have drawn together: S–Sn from 3.37 to 2.60 Å (×2). Of the host's atoms, these have drawn apart: S–Sn from 2.66 to 3.47 Å (×2). The sheet bends by 0.5 Å across the cell.", "transition": "(+2/0)", "above_the_valence_band_eV": {"HSE06": -0.08, "screened hybrid": 0.26, "r²SCAN+rVV10": -0.36}}]}, "formation_energy_eV_per_formula_unit": {"HSE06": -0.82, "r²SCAN+rVV10": -0.77, "rev-vdW-DF2": -0.83}}, "formation_energy_when_neutral_eV": {"from solid Se (P3_121) and α-S": {"HSE06": 0.06, "r²SCAN+rVV10": 0.15, "rev-vdW-DF2": 0.19}, "on the two limits": "They are lower bounds, since a guest's own compounds with the host's elements may form first, which can raise them by several eV.", "Sn-rich, with Se from solid Se (P3_121)": {"HSE06": -0.76, "r²SCAN+rVV10": -0.62, "rev-vdW-DF2": -0.65}, "S-rich, with Se from solid Se (P3_121)": {"HSE06": 0.06, "r²SCAN+rVV10": 0.15, "rev-vdW-DF2": 0.19}}, "charge_with_the_Fermi_level_at_mid_gap": {"HSE06": "0", "screened hybrid": "0", "r²SCAN+rVV10": "0", "rev-vdW-DF2": "0"}, "charges_stable_within_the_gap": {"HSE06": [0], "screened hybrid": [0]}, "charge_transition_levels": [{"transition": "(+2/+1)", "from_the_vacuum_eV": {"HSE06": -5.19, "screened hybrid": -5.33}, "above_the_valence_band_eV": {"HSE06": 0.02, "screened hybrid": 0.34}, "below_the_conduction_band_eV": {"HSE06": 2.21, "screened hybrid": 2.75}, "notes_on_the_results": {"caution": ["In HSE06 and the screened hybrid the perfect sheet's own level for trapped holes is deeper than this one or within 0.2 eV of it, so in this step the defect holds them little better, if at all. In HSE06 the charge +1 is never the lowest (negative U)."]}}, {"transition": "(+1/0)", "from_the_vacuum_eV": {"HSE06": -5.3, "screened hybrid": -5.41}, "above_the_valence_band_eV": {"HSE06": -0.09, "screened hybrid": 0.27}, "below_the_conduction_band_eV": {"HSE06": 2.33, "screened hybrid": 2.82}, "notes_on_the_results": {"caution": ["In HSE06 and the screened hybrid the perfect sheet's own level for trapped holes is deeper than this one or within 0.2 eV of it, so in this step the defect holds them little better, if at all. In HSE06 the charge +1 is never the lowest (negative U)."]}}, {"transition": "(0/-2)", "from_the_vacuum_eV": {"HSE06": -2.75, "screened hybrid": -2.79, "r²SCAN+rVV10": -2.75, "rev-vdW-DF2": -2.76, "r²SCAN+rVV10 with spin–orbit coupling": -2.78}, "above_the_valence_band_eV": {"HSE06": 2.46, "screened hybrid": 2.88, "r²SCAN+rVV10": 2.2, "rev-vdW-DF2": 2.03, "r²SCAN+rVV10 with spin–orbit coupling": 2.18}, "below_the_conduction_band_eV": {"HSE06": -0.23, "screened hybrid": 0.2, "r²SCAN+rVV10": -0.33, "rev-vdW-DF2": -0.52, "r²SCAN+rVV10 with spin–orbit coupling": -0.4}, "notes_on_the_results": {"caution": ["In HSE06 and the screened hybrid the perfect sheet's own level for trapped electrons is deeper than this one or within 0.2 eV of it, so in this step the defect holds them little better, if at all."]}}, {"transition": "(+2/0)", "from_the_vacuum_eV": {"HSE06": -5.25, "screened hybrid": -5.37, "r²SCAN+rVV10": -5.26, "rev-vdW-DF2": -5.15, "r²SCAN+rVV10 with spin–orbit coupling": -5.27}, "above_the_valence_band_eV": {"HSE06": -0.03, "screened hybrid": 0.3, "r²SCAN+rVV10": -0.31, "rev-vdW-DF2": -0.36, "r²SCAN+rVV10 with spin–orbit coupling": -0.31}, "below_the_conduction_band_eV": {"HSE06": 2.27, "screened hybrid": 2.78, "r²SCAN+rVV10": 2.18, "rev-vdW-DF2": 1.87, "r²SCAN+rVV10 with spin–orbit coupling": 2.1}, "notes_on_the_results": {"caution": ["In HSE06 and the screened hybrid the perfect sheet's own level for trapped holes is deeper than this one or within 0.2 eV of it, so in this step the defect holds them little better, if at all."]}}], "agreement_of_the_methods": "HSE06, r²SCAN+rVV10 and rev-vdW-DF2 agree on the sign of the formation energy from the elements, and span 0.13 eV, or 68% of the largest. HSE06, screened hybrid, r²SCAN+rVV10 and rev-vdW-DF2 agree on its charge at mid-gap. From the vacuum, the 2 functionals' (+2/+1) levels span 0.14 eV, or 6% of HSE06's gap. From the vacuum, the 2 functionals' (+1/0) levels span 0.11 eV, or 5% of HSE06's gap. From the vacuum, the 4 functionals' (0/-2) levels span 0.04 eV, or 2% of HSE06's gap. From the vacuum, the 4 functionals' (+2/0) levels span 0.22 eV, or 10% of HSE06's gap.", "states": [{"charge": 2, "method": "HSE06", "net_spin_μB": 0, "structure": "One Se lies 0.24 Å outwards and 0.41 Å sideways from a site of S, with 3 Sn at 2.62, 2.79 and 2.84 Å. Of the host's atoms, these have drawn together: S–Sn from 3.37 to 2.56 Å, S–Sn from 3.37 to 2.65 Å and S–Sn from 3.37 to 2.81 Å. Of the host's atoms, these have drawn apart: S–Sn from 2.66 to 3.40 Å and S–Sn from 2.66 to 3.50 Å. The sheet bends by 0.4 Å across the cell.", "Bader_charges_e": ["Se -0.80"], "one_electron_levels_in_the_gap_eV": {"HSE06": ["1.51: empty, 45% on Sn, 44% on S, 11% on Se"], "r²SCAN+rVV10 with spin–orbit coupling": ["0.93 (×2): empty"]}, "charge_correction_eV": 1.97, "nearest_atoms": ["Se 0.00 0.00 1.10", "Sn 1.81 1.79 0.44", "Sn -0.20 -0.88 -1.55", "Sn -2.29 1.67 1.31", "Sn -2.16 -3.08 1.51", "Sn 1.81 -3.07 1.43", "S -2.13 -2.55 -1.01", "S 3.60 0.06 0.87", "S 1.80 -2.56 -1.12", "S 0.05 3.74 0.78", "S -2.26 1.97 -1.26", "S -4.13 -0.26 1.03"], "next_states_found": [{"higher_by_eV": {"HSE06": 0.02}, "net_spin_μB": 0, "structure": "One Se lies 0.06 Å outwards and 0.05 Å sideways from a site of S, with 3 Sn at 2.70, 2.75 and 2.81 Å. Of the host's atoms, these have drawn together: S–Sn from 3.37 to 2.59 Å and S–Sn from 3.37 to 2.60 Å. Of the host's atoms, these have drawn apart: S–Sn from 2.66 to 3.47 Å (×2). The sheet bends by 0.5 Å across the cell."}]}, {"charge": 1, "method": "HSE06", "net_spin_μB": 1, "structure": "One Se lies 0.22 Å outwards and 0.15 Å sideways from a site of S, with 3 Sn at 2.71, 2.75 and 2.82 Å. The sheet bends by 0.2 Å across the cell.", "largest_moments_μB": ["Sn 0.30", "Se 0.14", "S 0.09", "S 0.09", "S 0.06"], "Bader_charges_e": ["Se -0.84"], "one_electron_levels_in_the_gap_eV": {"HSE06": ["0.60: down, empty, 44% on Sn, 43% on S, 13% on Se"]}, "charge_correction_eV": 0.51, "nearest_atoms": ["Se 0.00 0.00 1.20", "Sn -0.07 -0.62 -1.47", "Sn 1.99 1.82 0.98", "Sn -2.16 1.81 1.40", "Sn -2.05 -2.83 1.47", "Sn 1.93 -2.85 1.46", "S -2.04 -2.32 -1.05", "S 1.93 -2.33 -1.08", "S -2.08 2.14 -1.15", "S 3.86 0.07 1.00", "S 1.90 2.16 -1.47", "S -4.03 -0.05 1.07"]}, {"charge": 0, "method": "HSE06", "net_spin_μB": 0, "structure": "One Se lies 0.16 Å outwards from a site of S, with 3 Sn at 2.69 and 2.79 (×2) Å.", "Bader_charges_e": ["Se -0.92"], "one_electron_levels_in_the_gap_eV": {"HSE06": [], "r²SCAN+rVV10 with spin–orbit coupling": []}, "nearest_atoms": ["Se 0.00 0.00 1.30", "Sn 0.00 -0.46 -1.36", "Sn 2.07 1.85 1.54", "Sn -2.07 1.85 1.54", "Sn 2.00 -2.69 1.51", "Sn -2.00 -2.69 1.51", "S 1.99 2.26 -0.99", "S -1.99 2.26 -0.99", "S -2.00 -2.18 -1.01", "S 1.99 -2.18 -1.01"]}, {"charge": -2, "method": "HSE06", "net_spin_μB": 0, "structure": "One Sn lies 0.48 Å outwards and 1.19 Å sideways from a site of Sn, with 2 S at 2.59 and 2.70 Å and 1 Sn at 2.97 Å. From it, that site's other neighbours are 1 S at 4.32 Å. One Se lies 0.32 Å outwards and 0.58 Å sideways from a site of S, with 3 Sn at 2.66, 2.77 and 2.85 Å. Those two sites are 2.66 Å apart. Of the host's atoms, these have drawn apart: S–Sn from 2.66 to 3.49 Å. The sheet bends by 0.7 Å across the cell.", "Bader_charges_e": ["Sn +0.54", "Se -0.93"], "one_electron_levels_in_the_gap_eV": {"HSE06": ["1.16: filled, 77% on Sn, 19% on S"], "r²SCAN+rVV10 with spin–orbit coupling": ["1.05 (×2): filled"]}, "charge_correction_eV": 2.07, "nearest_atoms": ["Sn 0.16 1.33 2.47", "Se -1.16 -1.81 1.83", "S 0.83 0.96 -0.01", "Sn -1.04 -1.74 -0.83", "Sn -2.67 0.47 2.26", "S -0.91 3.58 1.43", "Sn -2.98 -4.00 1.75", "S 3.17 -1.65 1.58", "Sn 1.01 -4.10 1.75", "S -2.90 0.97 -0.26", "S 0.98 -3.48 -0.72", "S 3.00 3.43 1.58", "Sn 2.81 2.58 -0.80", "S -3.01 -3.62 -0.81", "Sn -0.97 2.56 -0.98", "Sn 2.95 -1.68 -0.92"]}], "run_times": ["r²SCAN+rVV10 single point in our DFT code (48 atoms): 20 s on 4 vCPUs (AMD EPYC).", "r²SCAN+rVV10 rough relaxations of the search, up to eight in turn, in our DFT code, 16 runs (48 atoms): 34 to 1,003 s each on 4 vCPUs (AMD EPYC 9755).", "relaxations with a learned potential, and not DFT (48 atoms): 3 s on one shared H100.", "relaxations with the learned potential PET-MAD, and not DFT (48 atoms): 77 s on 16 vCPUs (AMD EPYC).", "r²SCAN+rVV10 single point in our DFT code, 5 runs (100 atoms): 27 to 64 s each on 16 vCPUs (AMD EPYC, AMD EPYC 9755).", "r²SCAN+rVV10 relaxation in our DFT code, 9 runs (100 atoms): 88 to 388 s each on 16 vCPUs (AMD EPYC 9755, Intel Xeon 6975P-C).", "HSE06 single point in our DFT code (100 atoms): 14 s on one H100.", "HSE06 relaxation in our DFT code, 11 runs (100 atoms): 12 to 28 s each on one H100.", "HSE06 search for a lower electronic state in our DFT code, 5 runs (100 atoms): 30 to 41 s each on one H100.", "r²SCAN+rVV10 search for a lower electronic state in our DFT code, 4 runs (100 atoms): 189 to 227 s each on 16 vCPUs (AMD EPYC 9755, Intel Xeon 6975P-C).", "screened hybrid single point in our DFT code (100 atoms): 29 s on one H100.", "screened hybrid single point with a search for a lower electronic state in our DFT code, 4 runs (100 atoms): 42 to 79 s each on one H100.", "rev-vdW-DF2 single point in our DFT code (100 atoms): 29 s on 16 vCPUs (AMD EPYC).", "rev-vdW-DF2 relaxation with a search for a lower electronic state in our DFT code, 4 runs (100 atoms): 84 to 286 s each on 16 vCPUs (AMD EPYC 9755, Intel Xeon 6975P-C).", "r²SCAN+rVV10 spin–orbit single point in our DFT code (100 atoms): 15 s on one H200.", "r²SCAN+rVV10 spin–orbit single point with a search for a lower electronic state in our DFT code, 3 runs (100 atoms): 12 to 16 s each on one H100."]}